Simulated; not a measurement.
{"title": "Diffusion of Sc through ZrSi₂, by Zr vacancies", "series": ["Guests in ZrSi₂, on the Zr site", "Sc in silicides, on a metal's site"], "method": "Plane-wave PAW DFT in our DFT code, in a neutral periodic cell of the ideal crystal, of fixed size, at 0 K, with no zero-point energy or spin–orbit coupling. The learned potential PET-MAD-S 1.6 proposed starting structures, and gives none of the values. r²SCAN relaxed them with quicker settings: a 2×2×2 k-mesh, a smearing of 0.2 eV, coarser grids, larger cores for a host's late metals, and plane waves that fade out around 390 eV. r²SCAN's energies are single points at those structures, on a 5×5×5 mesh (interpolated from a coarser one) with that cutoff at 390 eV and a search for lower electronic and magnetic states, and are extrapolated from a smearing of 0.1 eV to none. PBEsol, RPBE and optB86b-vdW gave single points on the coarse mesh, with spin only where r²SCAN has moments and with those structures stretched to each one's own lattice, and take r²SCAN's correction for the mesh.", "search": "The potential found 22 forms and tried 145 paths between them. r²SCAN then made 33 relaxations, screened the saddles that could matter by single points, and made 36 climbing-image elastic bands, from bent starts. No saddle's vibrations were calculated. The search allows one vacancy, within 6.6 Å of the guest, and at most one host atom on a wrong site, so it leaves out clusters of vacancies. This is diffusion through the perfect lattice, while in a real film grain boundaries are often much faster.", "definitions": "The migration barrier is the highest saddle of the lowest path found on which the guest can travel without end, over the defect's lowest form. The pair has to travel as a whole, so the vacancy must also get round the guest, or leave it and come back. A binding energy is positive where the two attract. The activation energies are the highest saddle over the lone guest on its site, with and without the cost of making the vacancy, and hold at low temperature while few guests are paired. But where a vacancy costs less than the binding energy, most guests on these sites are paired in equilibrium, so the one with equilibrium vacancies counts from the pair, and equals the migration barrier. Clusters aren't allowed for. A guest that prefers another sort of site has to pay that difference too. A removed host atom goes to a reservoir at either of two limits. Each is where the host meets that pure element (hexagonal close-packed Zr; diamond-cubic Si) or, if that comes first, where the other element's vacancies cost nothing. Each method has its own limits, which are named as in r²SCAN. These are outer bounds, which ignore antisites, the host's other compounds and any that the guest would form. A relaxation volume is by how much the defect would swell the crystal at a fixed shape (which the bulk modulus also assumes), and directions are on the conventional cell's three axes.", "known_errors": "Against measurements, the main method's activation energies with equilibrium vacancies, taken at a pure element's chemical potential or midway between the two and not at these records' narrower limits, were 51% off on average (2.25 eV, and at worst 101% too high, for Mo in MoSi₂) for 10 cases in TiC, ZrC, NbC, NiAl, MoSi₂, TiSi₂, CoSi₂ and TiN, and 9 were too high. That misses our mark for the values. The other functionals erred alike. The cell's size and the search's limits explain a part. The rest, which wasn't tested, is probably that real samples are off stoichiometry, and diffuse by clusters of defects or along boundaries. So diffusion in a real film may be many decades faster. The barrier wasn't checked apart from the other terms. In tests, a final mesh 1.6 times as dense moved 9 barriers by 0.01 eV on average (0.4% of their size, and 0.03 eV at most), and 21 vacancies' formation energies by 0.03 eV on average (1.4% of their size, and 0.13 eV at most). Cells of twice the size moved 14 barriers by 0.09 eV on average (3.0% of their size, and 0.39 eV at most), and 12 vacancies' formation energies by 0.07 eV on average (2.3% of their size, and 0.29 eV at most). VASP in our DFT code's place moved 7 barriers by 0.01 eV on average (0.3% of their size, and 0.02 eV at most), and 4 vacancies' formation energies by 0.01 eV on average (0.3% of their size, and 0.02 eV at most). The search can miss a lower path or form. Of 53 routes that a test searched again, twice as hard and with other potentials, 4 ended with a saddle or a resting form over 0.1 eV lower, and 2 with one that much higher, by up to 23% of the barrier. Binding energies are less sure in proportion. The denser mesh moved 7 of them by 0.03 eV on average (9% of their size, and 0.06 eV at most), and the larger cells moved 10 by 0.04 eV (10%, and 0.14 eV at most).", "host": {"name": "ZrSi₂", "structure": "ZrSi₂ type (C49)", "space_group": "Cmcm (63)", "r²SCAN lattice constants, Å": [3.688, 14.868, 3.666], "r²SCAN bulk modulus, GPa": 133, "supercell": "120 sites, at least 13.93 Å from their images", "formation energy, eV per atom": {"r²SCAN": -0.66, "PBEsol": -0.76, "RPBE": -0.63, "optB86b-vdW": -0.67}, "r²SCAN mean Bader charges, e": {"Zr": 1.44, "Si": -0.72}, "r²SCAN chemical potentials, in eV from the pure elements'": {"Zr-rich (where Si vacancies cost nothing)": {"Zr": -0.4, "Si": -0.79}, "Si-rich": {"Zr": -1.99, "Si": 0.0}}}, "values": {"migration barrier, eV": {"r²SCAN": 5.01, "PBEsol": 5.19, "RPBE": 4.81, "optB86b-vdW": 5.07}, "vacancy's formation energy, eV": {"against pure Zr": {"r²SCAN": 3.59, "PBEsol": 3.58, "RPBE": 3.28, "optB86b-vdW": 3.44}, "Zr-rich (where Si vacancies cost nothing)": {"r²SCAN": 3.19, "PBEsol": 3.58, "RPBE": 3.05, "optB86b-vdW": 3.44}, "Si-rich": {"r²SCAN": 1.6, "PBEsol": 1.3, "RPBE": 1.39, "optB86b-vdW": 1.43}}, "activation energy with equilibrium vacancies, eV": {"Zr-rich (where Si vacancies cost nothing)": {"r²SCAN": 8.26, "PBEsol": 8.83, "RPBE": 7.93, "optB86b-vdW": 8.58}, "Si-rich": {"r²SCAN": 6.68, "PBEsol": 6.55, "RPBE": 6.27, "optB86b-vdW": 6.57}}, "binding energy of the lowest pair, eV": {"r²SCAN": -0.06, "PBEsol": -0.07, "RPBE": -0.07, "optB86b-vdW": -0.07}, "activation energy at a fixed concentration of vacancies, eV": {"r²SCAN": 5.07, "PBEsol": 5.26, "RPBE": 4.88, "optB86b-vdW": 5.14}, "r²SCAN binding energy of a pair 6.34 Å apart, eV": -0.06, "the path's highest hop that moves the guest": {"in which": "the guest moves 2.49 Å, an atom of Si moves 1.81 Å and an atom of Si moves 1.7 Å", "its top over the lowest pair, eV": {"r²SCAN": 4.89, "PBEsol": 5.13, "RPBE": 4.66, "optB86b-vdW": 5.03}}, "directions": "That barrier is for travel along [1 0 0] or any equivalent. A vacancy that goes further than 6.6 Å from the guest wasn't tried, and might open more directions at that barrier.", "migration barrier within the (0 1 0) plane or any equivalent (an upper bound), eV": {"r²SCAN": 5.1, "PBEsol": 5.39, "RPBE": 4.88, "optB86b-vdW": 5.08}, "migration barrier in all three dimensions (an upper bound), eV": {"r²SCAN": 5.39, "PBEsol": 5.64, "RPBE": 5.14, "optB86b-vdW": 5.49}, "agreement": "r²SCAN, PBEsol, RPBE and optB86b-vdW put the migration barrier from 4.81 to 5.19 eV, a spread of 8% of r²SCAN's value."}, "rates": {"about": "Each is log₁₀ of a rate in s⁻¹, as ν exp(−E/kT) with that functional's energy. ν is 6.1 THz, the frequency in a sine-shaped well of the limiting hop's r²SCAN height, length and mass. That leaves out the entropy and the number of equivalent hops, which can add two or more decades, and an error of 0.1 eV is 0.75 decades at 400 °C.", "one pair's passages over the highest saddle": {"100 °C": {"r²SCAN": -54.9, "PBEsol": -57.3, "RPBE": -52.2, "optB86b-vdW": -55.7}, "400 °C": {"r²SCAN": -24.7, "PBEsol": -26.0, "RPBE": -23.2, "optB86b-vdW": -25.2}, "800 °C": {"r²SCAN": -10.7, "PBEsol": -11.6, "RPBE": -9.8, "optB86b-vdW": -11.0}}}, "the lowest form, in r²SCAN": {"form": "The guest is on a site of Zr, 0.03 Å from its centre. Empty site: Zr (6.3 Å from the guest).", "guest's nearest atoms' distances, Å": {"Si": [2.72, 2.72, 2.75, 2.75, 2.82, 2.82, 2.82, 2.84, 2.94, 2.94]}, "guest's Bader charge, e": 1.47, "guest's Bader volume, Å³": 10.5, "guest's moment, μB": 0.0, "relaxation volume, Å³": -8.0, "atoms around the guest (x y z from it, Å)": "Si 1.84 0.76 -1.85; Si -1.84 0.76 -1.85; Si -1.85 0.85 1.85; Si 1.85 0.85 1.85; Si 0.00 -2.15 1.82; Si 1.83 -2.15 -0.02; Si -1.83 -2.15 -0.02; Si 0.00 -2.16 -1.85; Si 1.85 2.29 -0.03; Si -1.85 2.29 -0.03"}, "the highest saddle, in r²SCAN": {"on a hop in which": "an atom of Zr moves 2.41 Å and an atom of Si moves 1.89 Å", "guest's nearest atoms' distances, Å": {"Si": [2.7, 2.71, 2.72, 2.76, 2.77, 2.82, 2.84, 2.9, 2.97, 3.06]}, "guest's Bader charge, e": 1.46, "guest's Bader volume, Å³": 10.7, "guest's moment, μB": 0.0, "relaxation volume, Å³": 3.8, "atoms around the guest (x y z from it, Å)": "Si -1.84 0.75 -1.83; Si 1.81 0.84 1.83; Si -1.86 0.78 1.83; Si 1.74 -1.12 -1.82; Si 1.80 -2.09 0.32; Si 1.81 1.14 -1.84; Si -0.10 -2.12 1.89; Si -1.75 -2.30 -0.13; Si -1.87 2.31 0.00; Si 1.81 2.46 0.06"}, "path": {"about": "Energies here are r²SCAN's with the quicker settings, over form A, which is the lowest with the final ones. These hops can be repeated without end, and each round advances the guest by 1.84 Å along [1 0 0] on average.", "forms": {"A": {"energy, eV": 0.0, "form": "The guest is on a site of Zr, 0.03 Å from its centre. Empty site: Zr (6.3 Å from the guest)."}, "B": {"energy, eV": 0.02, "form": "The guest is on a site of Zr, 0.02 Å from its centre. Empty site: Zr (5.0 Å from the guest)."}, "C": {"energy, eV": 4.55, "form": "The guest lies off the sites, 1.3 Å from the nearest. Empty or shared sites: Si (1.3 Å from the guest), Si (1.3 Å from the guest), Zr (2.5 Å from the guest), Zr (2.5 Å from the guest). An atom of Si (2.7 Å from the guest) lies off the sites, 2.28 Å from an atom of Si. An atom of Si (2.7 Å from the guest) lies off the sites, 2.28 Å from an atom of Si."}, "D": {"energy, eV": 4.17, "form": "The guest is on a site of Zr, 0.03 Å from its centre. Empty or shared sites: Si (2.8 Å from the guest), Zr (5.0 Å from the guest), Zr (5.0 Å from the guest). An atom of Si (2.8 Å from the guest) lies off the sites, 2.29 Å from an atom of Si. An atom of Zr (3.7 Å from the guest) lies off the sites, 2.68 Å from an atom of Si."}}, "hops": [{"from": "B", "to": "C", "in which": "the guest moves 2.49 Å, an atom of Si moves 1.81 Å and an atom of Si moves 1.7 Å", "top, eV": 4.79}, {"from": "C", "to": "B", "in which": "the guest moves 2.49 Å, an atom of Si moves 1.81 Å and an atom of Si moves 1.7 Å", "top, eV": 4.79}, {"from": "B", "to": "D", "in which": "an atom of Zr moves 2.41 Å and an atom of Si moves 1.89 Å", "top, eV": 4.94}, {"from": "D", "to": "B", "in which": "an atom of Zr moves 1.89 Å and an atom of Si moves 1.8 Å", "top, eV": 4.33}]}, "run_times": ["r²SCAN relaxation of the perfect supercell, in our DFT code (120 atoms): 83 s on 16 vCPUs (AMD EPYC).", "r²SCAN single points at the full cutoff, on the fine mesh with a search for lower electronic states, and on the coarse mesh, in our DFT code, 12 runs (119 to 120 atoms): 26 to 37 s each on one H100.", "single points in PBEsol, RPBE, optB86b-vdW, in our DFT code, 4 runs (119 to 120 atoms): 9 to 39 s each on one H100.", "relaxations of a reference crystal or molecule in each functional, in our DFT code, 8 runs (2 to 8 atoms): 5 to 55 s each on 8 vCPUs (AMD EPYC).", "a search for forms and paths with the learned potential PET-MAD-S 1.6, which only proposes structures (119 atoms): 1,747 s on 8 vCPUs (Intel Xeon).", "a stretch of the search for the lowest path, which is many r²SCAN relaxations and elastic bands, in our DFT code (119 atoms): 1,081 s on one H100.", "a search for single sites' forms with the learned potential PET-MAD-S 1.6, which only proposes structures, 2 runs (119 to 120 atoms): 87 to 249 s each on 4 vCPUs (AMD EPYC, Intel Xeon).", "r²SCAN relaxations of one site, in our DFT code, 2 runs (119 to 120 atoms): 94 to 412 s each on 8 vCPUs (AMD EPYC, AMD EPYC 9755)."]}